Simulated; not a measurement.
{"formula": "BiCuOS", "space_group": "P4/nmm", "property": "refractive index and optical absorption", "method": {"name": "r²SCAN with spin–orbit coupling, by independent particles, with the shift that would give HSE06's gap without the coupling, and without excitons, local fields or phonons", "program": "dft", "known_error": "In our tests it missed 15 measured gaps of compounds of Tl, Pb or Bi by 0.4 eV on average, mostly too low, and eight refractive indices were 4% too high."}, "notes": ["Each transition is smeared by 0.1 eV, which limits how well an onset is placed.", "The remaining notes are on the crystal's structure and ground state.", "The ground state's two gaps alone don't show whether spin–orbit coupling has inverted the bands.", "r²SCAN puts Cu's and Ag's filled d levels too high, so such a compound's gap is typically 0.6 to 1.1 eV too narrow, and can close.", "With spin–orbit coupling a gap in r²SCAN is usually too narrow, unless the bands are inverted, so it needn't be nearer the real one than the gap without."], "caution": "Some of these results are doubtful; see the notes after them.", "values": {"refractive_index_at_long_wavelengths": 3.33, "electronic_permittivity": 11.1, "refractive_index_at_589_nm": 3.91, "refractive_index_at_589_nm_by_polarisation": {"across c": 3.92, "along c": 3.91}, "birefringence_at_long_wavelengths": 0.15, "birefringence_at_589_nm": 0.007, "abbe_number": null, "onset_of_direct_absorption_at_1_per_μm_eV": 1.19, "onset_above_band_gap_eV": 0.15, "onset_of_direct_absorption_at_10_per_μm_eV": 1.84, "direct_absorption_at_589_nm_per_μm": 26, "efficiency_of_an_ideal_solar_cell_0.5_μm_thick_by_direct_absorption_percent": 27.6}, "structure": {"origin_choice": 2, "cell": {"a": 3.858, "c": 8.624}, "sites": [["Bi", "2c", 0.25, 0.25, 0.3525], ["Cu", "2a", 0.75, 0.25, 0], ["O", "2b", 0.75, 0.25, 0.5], ["S", "2c", 0.25, 0.25, 0.8353]], "relaxed_in": "r²SCAN", "starting_structure": "a calculated one, made by putting other elements into a structure from the Materials Project or the Crystallography Open Database and relaxing it with the learned potential PET-OMat"}, "ground_state": {"method": "r²SCAN", "program": "dft", "energy_above_hull_meV_per_atom": 0, "magnetic_order": "none"}, "notes_on_the_results": {"notes": ["Every transition is moved up by 0.70 eV, which without the coupling would make the least direct gap 1.55 eV, as in HSE06. The coupling narrows r²SCAN's least direct gap by 0.40 eV, to 0.45 eV, which the shift makes 1.14 eV. It narrows r²SCAN's band gap by 0.39 eV, and the same change turns the 1.43 eV in HSE06 into 1.04 eV.", "The polarisations' onsets lie close together: their spread, from where one reaches 1 per μm to where all do, is 0.04 eV.", "Up to 8 eV, the mean ε₂, smoothed, has peaks of 9.5 at 2.9 eV, 11 at 5.3 eV and 9.6 at 7.5 eV.", "Light of 589 nm lies above the direct gap, so the index there is the real part of a complex one, which we haven't tested and which can change fast with the wavelength. The mean index doesn't rise from 656 nm to 486, where it is 4.20 and 3.44, so it has no Abbe number.", "Sunlight (AM1.5G) offers 46.1 mA/cm² above the band gap of 1.04 eV, of which a film 500 nm thick on a mirror, with no reflection at its front, absorbs 40.2 by direct transitions. With only the radiative loss of a perfect absorber with that gap, a film's efficiency would be 27.6%. That is as uncertain as the absorption near the edge.", "Without the coupling, by the same functional and shift, absorption would reach 1 per μm at 1.61 eV, which is 0.18 eV above its band gap of 1.43 eV; the spread between polarisations would be 0.46 eV; at 589 nm the absorption would be 3.5 per μm and the index 3.51; a film's efficiency would be 26.0%.", "The shift exceeds the unshifted direct gap with the coupling, so the strength of the absorption near the edge is uncertain."]}, "run_times": {"this_property": ["r²SCAN single point, 2 runs (8 atoms): 5 s (72 k-points) and 8 s (294 k-points) on 4 vCPUs (AMD EPYC).", "HSE06 single point with band energies (8 atoms, 128 k-points, bands at 3 k-points): 23 s on 16 vCPUs (AMD EPYC).", "r²SCAN+SOC single point with band energies (8 atoms, 128 k-points, with a search for the band edges over many further k-points): 11 s on 16 vCPUs (AMD EPYC).", "r²SCAN+SOC ground state and band symmetries (8 atoms, 256 k-points): 25 s on 16 vCPUs (AMD EPYC).", "r²SCAN+SOC single point with independent-particle optics (8 atoms, 324 k-points, 20,736-point k-mesh for the optics, 54 empty bands): 20 min on 32 vCPUs (AMD EPYC).", "r²SCAN single point with independent-particle optics (8 atoms, 324 k-points, 20,736-point k-mesh for the optics, 27 empty bands): 2.7 min on 16 vCPUs (AMD EPYC).", "r²SCAN single point with independent-particle optics (8 atoms, 256 k-points, 27 empty bands): 2.2 min on 4 vCPUs (AMD EPYC).", "Together these used 12 vCPU-hours."]}}